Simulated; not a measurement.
{"formula": "HfIrSb", "space_group": "F-43m", "property": "Seebeck coefficient against doping and temperature", "of": {"carriers": "holes"}, "method": {"name": "Boltzmann equation at a constant relaxation time, on HSE06's bands with spin–orbit coupling, as our own script fitted them to its levels and r²SCAN's", "program": "The DFT code and BoltzTraP2 26.3.1", "known_error": "In our only tests with gaps over 1 eV in r²SCAN, on three oxides and TiCoSb, whose gaps reach 2.2 eV, it fell short of all 14 measured coefficients, typically by a third."}, "notes": ["BoltzTraP2 interpolated the bands from 102 k-points that symmetry leaves distinct, and misses further points near the edges by about 2 meV.", "In an intermetallic compound of a transition metal, HSE06 can make the gap far too wide.", "Each mass is that of one parabolic band with as many holes and the same conductivity or Seebeck coefficient.", "While one sign of carrier conducts, the coefficient depends on how the relaxation time changes with energy, and not on its length. The second set of values has scattering in proportion to the density of states, which in doped crystals missed measurements by more, nearly always falling short, and sometimes had the wrong sign.", "Doping only moves the Fermi level in the static crystal's bands, which is crude at 10²¹ per cm³. Phonon drag and polarons are left out, and whether the crystal can be so doped or so heated isn't calculated.", "The remaining notes are on the crystal's structure and ground state.", "The gap in r²SCAN is typically 20 to 30% too narrow, by our tests.", "With spin–orbit coupling a gap in r²SCAN is usually too narrow, so it needn't be nearer the real one than the gap without."], "caution": "Some of these results are doubtful; see the notes after them.", "values": {"net_doping_per_cm3": [1e+18, 1e+19, 1e+20, 1e+21], "seebeck_coefficient_microvolt_per_K": {"300 K": [479, 285, 117, 38], "600 K": [580, 383, 198, 77], "900 K": [646, 449, 259, 116]}, "seebeck_coefficient_with_scattering_by_density_of_states_microvolt_per_K": {"300 K": [426, 233, 73, 9], "600 K": [515, 318, 136, 22], "900 K": [570, 373, 183, 40]}, "conductivity_over_relaxation_time_1e18_per_ohm_m_s": {"300 K": [0.053, 0.52, 5.0, 38], "600 K": [0.048, 0.48, 4.6, 37], "900 K": [0.044, 0.44, 4.3, 36]}, "undoped_seebeck_coefficient_microvolt_per_K": {"900 K": -73}, "undoped_seebeck_coefficient_with_scattering_by_density_of_states_microvolt_per_K": {"900 K": -632}, "undoped_conductivity_over_relaxation_time_1e18_per_ohm_m_s": {"900 K": 0.00038}, "undoped_carriers_of_each_sign_per_cm3": {"900 K": 3800000000000000.0}, "fermi_level_below_the_valence_band_top_eV": {"300 K": [-0.08, -0.02, 0.08, 0.31], "600 K": [-0.22, -0.1, 0.04, 0.3], "900 K": [-0.38, -0.2, -0.01, 0.27]}, "conductivity_mass_in_electron_masses": {"300 K": [0.54, 0.54, 0.57, 0.73], "600 K": [0.58, 0.59, 0.61, 0.75], "900 K": [0.64, 0.64, 0.66, 0.79]}, "seebeck_mass_in_electron_masses": {"300 K": [0.9, 0.9, 0.94, 1.3], "600 K": [0.98, 0.98, 1.0, 1.3], "900 K": [1.1, 1.1, 1.1, 1.4]}, "highest_power_factor_over_relaxation_time_1e10_W_per_m_K2_s": {"300 K": 6.8, "600 K": 22, "900 K": 49}, "doping_at_that_power_factor_per_cm3": {"300 K": 9e+19, "600 K": 1e+21, "900 K": 1e+21}, "seebeck_coefficient_at_that_power_factor_microvolt_per_K": {"300 K": 126, "600 K": 77, "900 K": 116}, "with_a_coefficient_of_at_least_100_microvolt_per_K": {"highest_power_factor_over_relaxation_time_1e10_W_per_m_K2_s": {"600 K": 22}, "doping_at_that_power_factor_per_cm3": {"600 K": 5e+20}, "seebeck_coefficient_at_that_power_factor_microvolt_per_K": {"600 K": 101}}, "gap_of_these_bands_eV": 1.52}, "structure": {"cell": {"a": 6.299}, "sites": [["Hf", "4a", 0, 0, 0], ["Ir", "4c", 0.25, 0.25, 0.25], ["Sb", "4b", 0.5, 0.5, 0.5]], "relaxed_in": "r²SCAN", "starting_structure": "a calculated one from the Open Quantum Materials Database"}, "ground_state": {"method": "r²SCAN", "program": "dft", "energy_above_hull_meV_per_atom": 0, "magnetic_order": "none"}, "notes_on_the_results": {"notes": ["The bands are r²SCAN's, corrected by a fit to HSE06's own levels at 51 k-points. Near the edges the fit misses a point that is left out of it by about 1 meV, on average.", "The bands have a gap of 1.52 eV, against a gap of 1.17 eV in r²SCAN with spin–orbit coupling.", "Within 0.3 eV of their top, the valence bands have maxima at Γ (one valley, shared by 2 bands).", "The undoped values hang on the gap, and the coefficient above all on the assumption that electrons and holes have the same relaxation time. At 900 K they hold only for a perfect crystal, since a real one's defects can outnumber so few carriers. At 900 K the coefficient can be tens of μV/K off, since the sums count no state over 18 kT from the Fermi level. At 300 and 600 K the gap is too wide for the sums to give them.", "The highest power factor is sought among the dopings of 10¹⁷ to 10²¹ per cm³ that give the coefficient the carriers' own sign, and leave the Fermi level within 0.5 eV of the gap. At 600 and 900 K it is still rising at one of those limits. At 600 K its coefficient is under 100 μV/K in size, so the carriers' own conduction of heat would leave a poor thermoelectric."]}, "run_times": {"this_property": ["r²SCAN+SOC single point with band energies, 6 runs (3 atoms, 5×5×5 k-mesh): from 6 s (bands at 4 k-points) to 15 s (bands at 62 k-points) on 4 vCPUs (AMD EPYC), summing to 55 s.", "Gaussian-process model of a hybrid's correction to the bands, 3 runs: 1 s each on 4 vCPUs, summing to 3 s.", "HSE06+SOC single point with band energies, 2 runs (3 atoms, 5×5×5 k-mesh, light settings): 34 s (bands at 23 k-points) and 37 s (bands at 18 k-points) on 16 vCPUs (AMD EPYC).", "BoltzTraP2, band interpolation and Boltzmann transport (3 atoms, 10 bands, 102 irreducible k-points): 18 s on 4 vCPUs (Intel Xeon).", "BoltzTraP2, band interpolation and search for valleys (3 atoms, 10 bands, 102 irreducible k-points): 21 s on 4 vCPUs (AMD EPYC).", "Together these used 25 vCPU-minutes."]}}